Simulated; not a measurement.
{"formula": "InGa2Sb3", "space_group": "Cc", "property": "a calculation that gave no result", "of": {"calculation": "a switching path"}, "method": {"name": "a switching path, for the crystal as relaxed in r²SCAN+rVV10", "program": "The DFT code for the ground state"}, "notes": ["The remaining notes are on the crystal's structure and ground state.", "The ground state's two gaps alone don't show whether spin–orbit coupling has inverted the bands.", "With spin–orbit coupling a gap in r²SCAN+rVV10 is usually too narrow, unless the bands are inverted, so it needn't be nearer the real one than the gap without."], "caution": "The crystal's structure or ground state is in some doubt; see the notes after the results.", "structure": {"cell": {"a": 7.64, "b": 13.249, "c": 7.629, "beta": 109.3}, "sites": [["In", "4a", 0, 0.0855, 0], ["Ga", "4a", 0.0002, 0.4168, -0.0002], ["Ga", "4a", 0.4995, 0.246, 0.9993], ["Sb", "4a", 0.3652, 0.4079, 0.1119], ["Sb", "4a", 0.3684, 0.2412, 0.6294], ["Sb", "4a", 0.3898, 0.0817, 0.1312]], "relaxed_in": "r²SCAN+rVV10", "starting_structure": "a calculated one from the Alexandria database"}, "ground_state": {"method": "r²SCAN+rVV10", "program": "dft", "energy_above_hull_meV_per_atom": 7, "magnetic_order": "none"}, "notes_on_the_results": {"notes": ["The polarisation would be the change from a reference, a non-polar structure halfway to the reversed crystal, and each one that DFT was given couldn't be relaxed, or changed too far as it relaxed. The search found only far references, which take a large shear, or a shift of over 1.2 Å for some atom or 0.56 Å as a root mean square. A real crystal may well not switch by so long a route. Of six far references that were found, DFT was given only the nearest two.", "The remaining notes are on the crystal's structure and ground state.", "In r²SCAN+rVV10, a gap as narrow as this crystal's is often half the real one, or less."]}, "run_times": {"this_calculation": ["The learned potential PET-OMat, screening of polarisation-switching paths (12 atoms, 6 paths): 27 s on 4 vCPUs (AMD EPYC).", "r²SCAN+rVV10 relaxation, 6 runs (12 atoms): from 25 s (144 k-points, 7 steps) to 2.7 min (336 k-points, 6 steps) on 16 vCPUs, summing to 6.2 min.", "r²SCAN+rVV10 single point, 2 runs (12 atoms): 28 s (315 k-points) and 34 s (336 k-points) on 16 vCPUs (Intel Xeon).", "Together these used 2.0 vCPU-hours."]}}